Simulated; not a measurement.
{"formula": "Sr6Au2N3Cl", "space_group": "P-3m1", "property": "spin–orbit splittings at the band edges", "method": {"name": "r²SCAN with spin–orbit coupling", "program": "dft", "known_error": "In our tests on 11 semiconductors with no atom heavier than tellurium, r²SCAN's split-off energies were typically 5% under the measured ones (in Carrier and Wei, arXiv:cond-mat/0403409), while its gaps are usually too narrow, and its spin splittings have had only one test against measurement (Sakano et al., arXiv:1205.3005)."}, "notes": ["The bands, and so the gap, were made self-consistent with spin–orbit coupling, with no atom moved.", "The crystal has an inversion, which with time reversal keeps every level twofold, so no band's spins are split.", "The remaining notes are on the crystal's structure and ground state.", "With spin–orbit coupling a gap in r²SCAN is usually too narrow, so it needn't be nearer the real one than the gap without."], "caution": "The crystal's structure or ground state is in some doubt; see the notes after the results.", "structure": {"cell": {"a": 3.882, "c": 21.91}, "sites": [["Sr", "2c", 0, 0, 0.2776], ["Sr", "2d", "1/3", "2/3", 0.0617], ["Sr", "2d", "1/3", "2/3", 0.5994], ["Au", "2d", "1/3", "2/3", 0.8304], ["N", "1a", 0, 0, 0], ["N", "2d", "1/3", "2/3", 0.3401], ["Cl", "1b", 0, 0, 0.5]], "relaxed_in": "r²SCAN", "starting_structure": "a calculated one, made by putting other elements into a structure from the Materials Project or the Crystallography Open Database and relaxing it with the learned potential PET-OMat"}, "values": {"r²SCAN_gap_without_the_coupling_eV": 0.88, "r²SCAN_gap_with_the_coupling_eV": 0.77, "valence_top_at": "M", "conduction_bottom_at": "M", "valence_spin_splitting_meV": 0, "valence_spin_splitting_coefficient_α_eV_Å": 0, "conduction_spin_splitting_meV": 0, "conduction_spin_splitting_coefficient_α_eV_Å": 0}, "ground_state": {"method": "r²SCAN", "program": "dft", "energy_above_hull_meV_per_atom": 5, "magnetic_order": "none"}, "notes_on_the_results": {"notes": ["Without the coupling, neither edge is a threefold level that lies clear of the other bands, so no split-off energy is given.", "The remaining notes are on the crystal's structure and ground state.", "In our tests on compounds of Rh, Ir, Pd, Pt or Au with oxygen or a halogen, so narrow a gap in r²SCAN was typically 45 to 65% narrower than HSE06's, which may itself be too wide."]}, "run_times": {"this_property": ["r²SCAN+SOC single point with band energies (12 atoms, 98 k-points, with a search for the band edges over many further k-points): 11 s on 16 vCPUs (AMD EPYC)."]}}